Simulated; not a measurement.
{"formula": "CoCO3", "space_group": "R-3c", "property": "refractive index and optical absorption", "method": {"name": "r²SCAN+U by independent particles, moved to HSE06's gap, without excitons, local fields, phonons or spin–orbit coupling", "program": "dft", "known_error": "We have no test on magnets, and in our tests on 54 other crystals with direct gaps over 1.2 eV, it missed the refractive index measured below the gap by 3% on average."}, "notes": ["In a magnet one shift for all transitions is crude, and those within an ion's own shell, which colour many such crystals, are missing.", "The onsets share the error of HSE06's gap. In our tests on 44 magnetic insulators of 3d metals, HSE06 missed the measured gap, mostly an edge of absorption, by 0.7 eV on average, and was usually too wide.", "Coordinates of k are in the reciprocal axes of the conventional cell.", "The remaining notes are on the crystal's structure and ground state.", "In our tests on oxides, the gap in r²SCAN with a U missed measured ones by 0.5 eV on average, and was about as often too wide as too narrow.", "r²SCAN+U can choose the wrong magnetic order, or give one to a crystal that really has none."], "values": {"refractive_index_at_long_wavelengths": 1.8, "electronic_permittivity": 3.25, "refractive_index_at_589_nm": 1.83, "refractive_index_at_589_nm_by_polarisation": {"across c": 1.9, "along c": 1.67}, "birefringence_at_long_wavelengths": 0.216, "birefringence_at_589_nm": 0.229, "abbe_number": 47, "onset_of_direct_absorption_at_1_per_μm_eV": 4.85, "onset_above_band_gap_eV": 0.44, "onset_of_direct_absorption_at_10_per_μm_eV": 5.64, "direct_absorption_at_589_nm_per_μm": 0, "efficiency_of_an_ideal_solar_cell_0.5_μm_thick_by_direct_absorption_percent": 0.0}, "measured": ["The measured refractive index is 1.6, for visible light polarised along c (quoted by Fleischer et al., U.S. Geological Survey Bulletin 1627, 1984).", "The measured refractive index is 1.854, for light polarised in the basal plane, on a powder (Swanson et al., NBS Circular 539, 1960).", "An index that is measured with visible or near-infrared light lies above its long-wavelength limit, and the more so the nearer the light is to the gap.", "Measured: refractive index 1.855 (at 589 nm, in the basal plane, 298 K).", "Measured: refractive index 1.6 (calcite type, at 589 nm, along c).", "Measured: refractive index 1.855 (calcite type, at 589 nm, in the basal plane).", "Measured: size of the birefringence 0.254 (sphaerocobaltite)."], "structure": {"cell": {"a": 4.673, "c": 14.861}, "sites": [["Co", "6b", 0, 0, 0], ["C", "6a", 0, 0, 0.25], ["O", "18e", 0.275, 0, 0.25]], "relaxed_in": "r²SCAN+U (U = 2.3 eV on Co)", "starting_structure": "a measured one from the Crystallography Open Database"}, "ground_state": {"method": "r²SCAN+U", "program": "dft", "energy_above_hull_meV_per_atom": 0, "magnetic_order": "antiferromagnetic"}, "notes_on_the_results": {"notes": ["Every transition is moved up by 1.26 eV, which makes the least direct gap 4.73 eV, as in HSE06. The band gap in HSE06 is 4.41 eV, and without phonons nothing is absorbed between the two.", "The transition across r²SCAN+U's least direct gap, at the zone-boundary point k = (0, 0.5, 1), is forbidden or nearly so: its Kane energy 2|p|²/m is under 0.01 eV. No transition at that point up to 3.0 eV higher has a mean Kane energy of 1 eV.", "Some polarisation reaches 1 per μm at 4.84 eV, and at 4.92 eV all of them do, a spread of 0.09 eV. By axis, it is first reached at 4.84 eV across c and 4.92 eV along c.", "Up to 12 eV, the mean ε₂, smoothed, has peaks of 1.4 at 6.4 eV, 3.3 at 7.6 eV and 3.1 at 8.4 eV."]}, "run_times": {"this_property": ["HSE06 single point (10 atoms, 4×4×4 k-mesh, spin-polarised): 17 s on 16 vCPUs (AMD EPYC).", "r²SCAN+U single point with independent-particle optics, 2 runs (10 atoms, 448 k-points, spin-polarised): 24 s (1 k-point for the optics, 25 empty bands) and 16 min (35 empty bands) on 4 vCPUs (AMD EPYC).", "Together these used 72 vCPU-minutes."]}}